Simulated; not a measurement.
{"formula": "SrHfN2", "space_group": "P4/nmm", "property": "electric field gradients and quadrupole couplings", "method": {"name": "r²SCAN", "program": "dft", "known_error": "In our tests on 74 crystals, 83 quadrupole couplings of various elements lay typically 10% from the measured ones, and within 25% four times in five, though small ones can be far off."}, "notes": ["The gradients are for atoms at rest. Vzz is the tensor's principal value of largest size. A coupling is the size of eQVzz/h, for the isotope's tabulated quadrupole moment Q (Stone, IAEA, INDC(NDS)-0833, 2021). A site's number counts its element's sites in the structure's order.", "Spin–orbit coupling is left out, which can move the gradients at and beside Hf. In our tests it moved some heavy elements' by next to nothing, and Bi's in Bi₂Se₃ by over half.", "The remaining notes are on the crystal's structure and ground state.", "The gap in r²SCAN is typically 20 to 30% too narrow, by our tests."], "caution": "The crystal's structure or ground state is in some doubt; see the notes after the results.", "structure": {"origin_choice": 2, "cell": {"a": 4.027, "c": 8.218}, "sites": [["Sr", "2c", 0.25, 0.25, 0.3574], ["Hf", "2c", 0.25, 0.25, 0.9072], ["N", "2a", 0.75, 0.25, 0], ["N", "2c", 0.25, 0.25, 0.6651]], "relaxed_in": "r²SCAN", "starting_structure": "a calculated one from the Open Quantum Materials Database"}, "values": {"sites": {"Sr": {"Vzz_1e21_V_per_m2": 3.07, "asymmetry": 0.0, "isotope": "87Sr", "quadrupole_coupling_size_MHz": 22.7, "highest_NQR_line_MHz": 3.78}, "Hf": {"Vzz_1e21_V_per_m2": 3.61, "asymmetry": 0.0, "isotope": "177Hf", "quadrupole_coupling_size_MHz": 294, "highest_NQR_line_MHz": 63.0}, "N1": {"Vzz_1e21_V_per_m2": 1.67, "asymmetry": 0.0, "Vzz_axis": "along c", "isotope": "14N", "quadrupole_coupling_size_MHz": 0.824, "highest_NQR_line_MHz": 0.618}, "N2": {"Vzz_1e21_V_per_m2": -3.13, "asymmetry": 0.0, "Vzz_axis": "along c (towards a neighbouring Hf)", "isotope": "14N", "quadrupole_coupling_size_MHz": 1.55, "highest_NQR_line_MHz": 1.16}}}, "ground_state": {"method": "r²SCAN", "program": "dft", "energy_above_hull_meV_per_atom": 0, "magnetic_order": "none"}, "notes_on_the_results": {"notes": ["By Löwdin's projections, N1's p orbital along the axis of Vzz holds 1.43 electrons, and the two across it 1.43 each on average; N2's p orbital along the axis of Vzz holds 1.44 electrons, and the two across it 1.39 each on average. These counts move charge from anions to cations, so they compare only between sites with like neighbours, and to about 0.03 electron. In our tests an imbalance of under 0.2 electron followed the gradient poorly.", "The remaining notes are on the crystal's structure and ground state.", "Only estimates put some other structures of this formula higher, so one may still be lower. They rest partly on stored DFT results in the DFT code's r²SCAN+rVV10, shifted by a fit to the scale of the DFT code's r²SCAN, and partly on a structure that a learned potential relaxed, and DFT didn't."]}, "run_times": {"this_property": ["r²SCAN single point with electric field gradients (8 atoms, 294 k-points): 10 s on 4 vCPUs (AMD EPYC).", "r²SCAN single point (8 atoms, 294 k-points): 10 s on 4 vCPUs (AMD EPYC).", "Together these used 80 vCPU-seconds."]}}